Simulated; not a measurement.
{"formula": "K5Hf2F13", "space_group": "C2/m", "property": "relaxed structure and formation energy", "method": {"name": "r²SCAN", "program": "dft", "known_error": "On oxides and halides in our tests, it missed measured formation enthalpies by 0.07 eV per atom and volumes by 1% on average. Its competing phases and elements may have used any of our builds. Put on one zero, their energies agreed within 0.13 meV per atom in nine of ten, but about one magnetic run in fifty ended in another state."}, "notes": ["A learned potential took the relaxation's first steps, and DFT finished it. No distortion of lower symmetry was looked for, except any that an order of spins or orbitals brings, so the crystal may be unstable against one.", "The values with spin–orbit coupling rest on a further run, with no atom moved. All the others leave it out.", "The hull is built from a list of measured and predicted phases of these elements, in the same method. Most of those were relaxed by a learned potential and then loosely by DFT, which in a few left the potential's cell as it was.", "In our tests the cohesive energies of 22 transition metals missed by 0.4 eV per atom on average, and a compound carries its elements' errors in proportion.", "A label such as K1 counts that element's sites, in the structure's order.", "The formation energy is relative to bcc K, hcp Hf and F₂ molecules.", "Our list of phases has no other structure of this formula, so none was compared.", "The gap of a halide in r²SCAN is typically 25 to 35% too narrow, by our tests."], "values": {"formation_energy_eV_per_atom": -3.644, "energy_above_hull_meV_per_atom": 1, "cohesive_energy_eV_per_atom": 5.06, "band_gap_eV": 7.37, "gap_is_direct": false, "least_direct_gap_eV": 7.4, "density_g_per_cm3": 3.94, "volume_Å3_per_atom": 16.83, "magnetic_order": "none", "formation_energy_with_spin_orbit_eV_per_atom": -3.642, "band_gap_with_spin_orbit_eV": 7.37, "least_direct_gap_with_spin_orbit_eV": 7.4, "dimensions_of_bonding": 3, "is_polar": false, "nearest_neighbours_Å": {"Hf–F": 2.04, "K–F": 2.56}, "neighbours": {"K1": "8 F (4 at 2.64 and 4 at 2.85 Å) [distorted KF₈ cube]", "K2": "6 F (2 at 2.56, 2 at 2.57 and 2 at 2.67 Å) [distorted KF₆ trigonal prism]", "K3": "8 F at 2.65 to 2.74 Å [distorted KF₈ cube]", "Hf": "7 F (2 at 2.04, 4 at 2.05 and 1 at 2.18 Å)", "F1": "2 Hf at 2.18 Å (180° apart)", "F2, F3 and F4": "1 Hf at 2.04 to 2.05 Å and 3 K at 2.56 to 2.85 Å"}, "shortest_distances_of_other_pairs_Å": {"K–K": 3.82, "K–Hf": 3.87}, "lowest_mixture_of_other_formulas": [{"formula": "K3HfF7", "space_group": "I4_1/a", "share_of_atoms": 0.55, "formation_energy_eV_per_atom": -3.59, "structure_is_by_analogy": true}, {"formula": "K2HfF6", "space_group": "C2/c", "share_of_atoms": 0.45, "formation_energy_eV_per_atom": -3.712, "structure_is_from": "the Materials Project"}], "energy_above_that_mixture_meV_per_atom": 1}, "structure": {"cell": {"a": 12.491, "b": 6.077, "c": 8.946, "beta": 97.6}, "sites": [["K", "2a", 0, 0, 0], ["K", "4i", 0.1553, 0, 0.4281], ["K", "4i", 0.2786, 0, 0.8421], ["Hf", "4i", 0.4268, 0, 0.2644], ["F", "2d", 0, 0.5, 0.5], ["F", "8j", 0.0505, 0.2834, 0.2532], ["F", "8j", 0.1322, 0.2968, 0.9106], ["F", "8j", 0.1713, 0.285, 0.6409]], "relaxed_in": "r²SCAN", "before_relaxation": {"source": "a guess, made by putting other elements into another crystal's structure, and relaxing or resizing it with learned potentials", "space_group": "C2/m", "cell": {"a": 12.498, "b": 6.02, "c": 9.007, "beta": 97.59}, "sites": [["K", "2a", 0, 0, 0], ["K", "4i", 0.1563, 0, 0.4279], ["K", "4i", 0.2782, 0, 0.845], ["Hf", "4i", 0.4281, 0, 0.265], ["F", "2d", 0, 0.5, 0.5], ["F", "8j", 0.0522, 0.2825, 0.2527], ["F", "8j", 0.1307, 0.2953, 0.9094], ["F", "8j", 0.1711, 0.283, 0.6423]]}}, "notes_on_the_results": {"notes": ["Through its 7 F, Hf shares a corner with 1 Hf. That count leaves out K.", "The relaxed crystal is itself among the listed phases, one built by analogy with a form of Na₅Hf₂F₁₃.", "No moments survive from a start with parallel spins.", "The band gap is indirect, from the zone-boundary point k = (1, 0, −0.5) to Γ. The least direct gap lies at Γ. Here k is in the reciprocal axes of the conventional cell."]}, "run_times": {"relaxation_and_ground_state": ["The learned potential PET-MAD, first guess at the structure, which DFT may not use (20 atoms): 15 s on 4 vCPUs (Intel Xeon).", "r²SCAN single point, 2 runs (20 atoms): 10 s (24 k-points) and 27 s (30 k-points, spin-polarised) on 4 vCPUs (Intel Xeon).", "r²SCAN single point (20 atoms, 120 k-points): 18 s on 16 vCPUs (Intel Xeon).", "r²SCAN relaxation (20 atoms, 30 k-points, 4 steps): 9 s on 16 vCPUs (Intel Xeon).", "r²SCAN single point with band energies (20 atoms, 30 k-points, bands at 74 k-points): 13 s on 16 vCPUs (Intel Xeon).", "r²SCAN single point with band energies (20 atoms, 30 k-points, bands at 20 k-points): 24 s on 4 vCPUs (Intel Xeon).", "r²SCAN+SOC single point with band energies (20 atoms, 24 k-points, bands at 11 k-points): 10 s on 16 vCPUs (AMD EPYC).", "Together these used 18 vCPU-minutes."]}}